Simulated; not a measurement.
{"formula": "NiSn2", "space_group": "P-1", "property": "plasma frequency and Fermi velocity", "method": {"name": "r²SCAN", "program": "The DFT code and BoltzTraP2 26.3.1", "known_error": "In our tests on 28 metals, its plasma frequencies missed the measured ones by 13% in the median and were mostly too high, most of all in the magnets Fe and FeSn, at 1.7 and 2.6 times the measured."}, "notes": ["BoltzTraP2 interpolated the bands from 7294 irreducible k-points. The sums over the Fermi surface are at 300 K, without spin–orbit coupling. The plasma frequency is Drude's, unscreened. All electrons are taken to have one mean free path λ, which isn't calculated. Correlations that make electrons heavier are left out.", "The remaining notes are on the crystal's structure and ground state.", "The crystal's structure is within 0.1 Å of space group C2/m.", "r²SCAN puts grey tin, the reference for Sn, about 0.1 eV per atom too far below white tin, the metal (against the real difference in Mehl et al., arXiv:2010.07168). So a metal's formation energy can be about 0.1 eV too high for each Sn atom, as our fit to measured intermetallics also finds, with a wide scatter. That changes its energy above the hull only where elemental Sn is a competing phase."], "structure": {"cell": {"a": 4.08, "b": 5.018, "c": 6.477, "alpha": 76.27, "beta": 71.83, "gamma": 89.89}, "sites": [["Ni", "2i", 0.2163, 0.3377, 0.0693], ["Sn", "2i", 0.1662, 0.8122, 0.1691], ["Sn", "2i", 0.4202, 0.6969, 0.6541]], "relaxed_in": "r²SCAN", "starting_structure": "a calculated one from the Alexandria database"}, "values": {"plasma_frequency_eV": 5.54, "rms_fermi_velocity_1e5_m_per_s": 6.96, "resistivity_times_mean_free_path_1e-16_ohm_m2": 11.9, "lowest_plasma_frequency_eV": 4.64, "highest_plasma_frequency_eV": 6.05, "resistivity_times_mean_free_path_along_best_axis_1e-16_ohm_m2": 10.5, "resistivity_times_mean_free_path_along_worst_axis_1e-16_ohm_m2": 16.1}, "ground_state": {"method": "r²SCAN", "program": "dft", "energy_above_hull_meV_per_atom": 89, "magnetic_order": "none"}, "notes_on_the_results": {"notes": ["The plasma frequency is 6.05 eV at 18° from b, 5.83 at 6° from a and 4.64 at 17° from the normal to the ab plane, with a root mean square of 5.54. On their own k-mesh, these sums have 0.49 states per eV and atom at the Fermi level.", "The resistivity times λ is 10.5 × 10⁻¹⁶ Ω m² at 12° from [1−10], 10.6 at 18° from [110] and 16.1 at 15° from the normal to the ab plane, with a harmonic mean of 11.9.", "The remaining notes are on the crystal's structure and ground state.", "Another structure of this formula, one built by analogy with a form of PtSn₂, in space group Fm-3m, lies 78 meV per atom below the crystal."]}, "run_times": {"this_property": ["r²SCAN single point with band energies, 11 runs (6 atoms, 384 k-points): from 7 s (bands at 338 k-points) to 54 s (bands at 1,823 k-points) on 16 vCPUs, summing to 4.4 min.", "BoltzTraP2, band interpolation and Boltzmann transport, 3 runs (6 atoms, 5 bands): from 10 s (338 irreducible k-points) to 29 s (2,471 irreducible k-points) on 4 vCPUs (AMD EPYC), summing to 52 s.", "BoltzTraP2, band interpolation and Boltzmann transport (6 atoms, 5 bands, 7,294 irreducible k-points): 2.6 min on 32 vCPUs (AMD EPYC).", "Together these used 2.6 vCPU-hours."]}}